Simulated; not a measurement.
{"material": "amorphous Hf₀.₈Ga₀.₂O₁.₉ on 4H-SiC", "family": "amorphous insulators on GaN and silicon carbide", "design": {"channel": "4H-SiC", "host": "Hf", "guest": "Ga", "share": 0.2, "nitrogen": 0}, "what": "one periodic stack of amorphous Hf₀.₈Ga₀.₂O₁.₉ and 4H-SiC(0001), with two interfaces", "formula": "Ga6Hf24C120H24O69Si120", "method": "Quenched from the melt with the learned potential PET-MAD, and partly relaxed in r²SCAN with the channel's inner planes held. The barriers use this stack's line-up, HSE06 edges for the channel, and dielectric-dependent PBE0 edges for the vibrating glass. The channel is two mirrored halves, whose backs are capped with hydrogen and face each other across a gap.", "check_against_measurements": {"summary": "Barriers for holes were compared with 18 photoemission values from three groups, mostly of simple oxides on GaN. A change of insulator within one group's values was 0.63 eV off, against 1.03 eV for predicting no change, but among the metal oxides alone it was hardly better than predicting no change. Barriers for electrons failed the same check (1.6 eV off, no better than no change), and oxynitrides, the interface's own dipole and the other properties are unchecked.", "properties": {"barrier for holes": {"bar": "missed, with an error in a change of 0.63 eV, where 0.5 was allowed and predicting no change gives 1.03", "least_change_taken_as_resolved": "0.65 eV"}}, "failed": {"barrier for electrons": "an error in a change of 1.63 eV, against a bar of 0.50 and 1.60 for predicting no change"}}, "known_limit": "Against 12 measured cases on GaN and SiC, ten of this method's conduction edges were within about 0.8 eV, as often high as low. MgO's was about 3 eV too low, and that of an oxide of Al and Ti 1.5 eV too high. So a change in the barrier for electrons between insulators was no better than predicting none.", "caveats": ["By our own rule, a cell is partly crystallised if its cations' strongest Bragg peak is over half a perfect crystal's. Glassy ones have 0.15 to 0.4 of it, and some lie between.", "The hybrid's gaps of these glasses can miss those of real films by about 2 eV either way. Silica's is 9.9 eV against a measured 8.9 (Afanas'ev and Stesmans, 2000), and MgO's barriers on GaN are 2.3 eV for holes and 0.1 for electrons, against a measured 1.2 and 2.8 (Supardan and colleagues, 2019)."], "against_photoemission": "This very pair wasn't compared. In the check's HfO₂ on 4H-SiC, the insulator's conduction edge over the channel's valence edge is 0.23 eV above one group's measured value, and the barrier for holes is 0.57 eV above one group's measured value. This design may miss by another amount.", "quench_ps": 14.1, "partly_crystallised": false, "strongest_bragg_peak_of_the_cations": 0.271, "barriers_ev": {"electrons": 0.447, "holes": 2.134}, "r2scan_gap_at_one_k_point_ev": 2.741, "largest_force_left_ev_angstrom": 0.06, "structure_from_learned_potential": {"lattice_angstrom": [[9.228, 5.328, 0.0], [-9.228, 5.328, 0.0], [0.0, 0.0, 42.746]], "sites_fractional": [["Si", 0.9975, 0.5003, 0.6408], ["Si", 0.1632, 0.8324, 0.6416], ["Si", 0.9983, 0.9986, 0.6421], ["Si", 0.162, 0.3327, 0.6408], ["Si", 0.3318, 0.6625, 0.641], ["Si", 0.3327, 0.1638, 0.6421], ["Si", 0.496, 0.495, 0.6406], ["Si", 0.6651, 0.8319, 0.6402], ["Si", 0.4938, 0.9948, 0.6421], ["Si", 0.6653, 0.3324, 0.6414], ["Si", 0.8308, 0.6651, 0.6414], ["Si", 0.8329, 0.1666, 0.6422], ["C", 0.1661, 0.6663, 0.6272], ["C", 0.3309, 0.9984, 0.6266], ["C", 0.1658, 0.1659, 0.6279], ["C", 0.3306, 0.497, 0.6261], ["C", 0.4977, 0.8311, 0.6266], ["C", 0.4976, 0.3301, 0.6263], ["C", 0.6628, 0.6638, 0.6265], ["C", 0.8321, 0.9997, 0.6268], ["C", 0.6635, 0.1631, 0.628], ["C", 0.8313, 0.4992, 0.6266], ["C", 0.9977, 0.8323, 0.6264], ["C", 0.9969, 0.3327, 0.626], ["Si", 0.1666, 0.6667, 0.5825], ["Si", 0.333, 1.0, 0.5824], ["Si", 0.1666, 0.1663, 0.5828], ["Si", 0.3328, 0.4995, 0.5821], ["Si", 0.4996, 0.8331, 0.5823], ["Si", 0.4994, 0.3325, 0.5823], ["Si", 0.666, 0.6661, 0.5823], ["Si", 0.8333, 0.0001, 0.5825], ["Si", 0.666, 0.1658, 0.583], ["Si", 0.8329, 0.4999, 0.5824], ["Si", 0.9996, 0.8332, 0.5825], ["Si", 0.9993, 0.3331, 0.5822], ["C", 0.1667, 0.5, 0.5676], ["C", 0.3333, 0.8333, 0.5676], ["C", 0.1667, 1.0, 0.5676], ["C", 0.3333, 0.3333, 0.5676], ["C", 0.5, 0.6667, 0.5676], ["C", 0.5, 0.1667, 0.5676], ["C", 0.6667, 0.5, 0.5676], ["C", 0.8333, 0.8333, 0.5676], ["C", 0.6667, 1.0, 0.5676], ["C", 0.8333, 0.3333, 0.5676], ["C", 0.0, 0.6667, 0.5676], ["C", 0.0, 0.1667, 0.5676], ["Si", 0.1667, 0.5, 0.5233], ["Si", 0.3333, 0.8333, 0.5233], ["Si", 0.1667, 1.0, 0.5233], ["Si", 0.3333, 0.3333, 0.5233], ["Si", 0.5, 0.6667, 0.5233], ["Si", 0.5, 0.1667, 0.5233], ["Si", 0.6667, 0.5, 0.5233], ["Si", 0.8333, 0.8333, 0.5233], ["Si", 0.6667, 1.0, 0.5233], ["Si", 0.8333, 0.3333, 0.5233], ["Si", 0.0, 0.6667, 0.5233], ["Si", 0.0, 0.1667, 0.5233], ["C", 0.1667, 0.6667, 0.5085], ["C", 0.3333, 0.0, 0.5085], ["C", 0.1667, 0.1667, 0.5085], ["C", 0.3333, 0.5, 0.5085], ["C", 0.5, 0.8333, 0.5085], ["C", 0.5, 0.3333, 0.5085], ["C", 0.6667, 0.6667, 0.5085], ["C", 0.8333, 0.0, 0.5085], ["C", 0.6667, 0.1667, 0.5085], ["C", 0.8333, 0.5, 0.5085], ["C", 0.0, 0.8333, 0.5085], ["C", 0.0, 0.3333, 0.5085], ["Si", 0.1667, 0.6667, 0.4644], ["Si", 0.3333, 0.0, 0.4644], ["Si", 0.1667, 0.1667, 0.4644], ["Si", 0.3333, 0.5, 0.4644], ["Si", 0.5, 0.8333, 0.4644], ["Si", 0.5, 0.3333, 0.4644], ["Si", 0.6667, 0.6667, 0.4644], ["Si", 0.8333, 0.0, 0.4644], ["Si", 0.6667, 0.1667, 0.4644], ["Si", 0.8333, 0.5, 0.4644], ["Si", 0.0, 0.8333, 0.4644], ["Si", 0.0, 0.3333, 0.4644], ["C", 1.0, 0.5, 0.4498], ["C", 0.1667, 0.8333, 0.4498], ["C", 0.0, 0.0, 0.4498], ["C", 0.1667, 0.3333, 0.4498], ["C", 0.3333, 0.6667, 0.4498], ["C", 0.3333, 0.1667, 0.4498], ["C", 0.5, 0.5, 0.4498], ["C", 0.6667, 0.8333, 0.4498], ["C", 0.5, 1.0, 0.4498], ["C", 0.6667, 0.3333, 0.4498], ["C", 0.8333, 0.6667, 0.4498], ["C", 0.8333, 0.1667, 0.4498], ["Si", 1.0, 0.5, 0.4055], ["Si", 0.1667, 0.8333, 0.4055], ["Si", 0.0, 0.0, 0.4055], ["Si", 0.1667, 0.3333, 0.4055], ["Si", 0.3333, 0.6667, 0.4055], ["Si", 0.3333, 0.1667, 0.4055], ["Si", 0.5, 0.5, 0.4055], ["Si", 0.6667, 0.8333, 0.4055], ["Si", 0.5, 1.0, 0.4055], ["Si", 0.6667, 0.3333, 0.4055], ["Si", 0.8333, 0.6667, 0.4055], ["Si", 0.8333, 0.1667, 0.4055], ["C", 0.1667, 0.6667, 0.3907], ["C", 0.3333, 0.0, 0.3907], ["C", 0.1667, 0.1667, 0.3907], ["C", 0.3333, 0.5, 0.3907], ["C", 0.5, 0.8333, 0.3907], ["C", 0.5, 0.3333, 0.3907], ["C", 0.6667, 0.6667, 0.3907], ["C", 0.8333, 0.0, 0.3907], ["C", 0.6667, 0.1667, 0.3907], ["C", 0.8333, 0.5, 0.3907], ["C", 0.0, 0.8333, 0.3907], ["C", 0.0, 0.3333, 0.3907], ["H", 0.1667, 0.6667, 0.3657], ["H", 0.3333, 0.0, 0.3657], ["H", 0.1667, 0.1667, 0.3657], ["H", 0.3333, 0.5, 0.3657], ["H", 0.5, 0.8333, 0.3657], ["H", 0.5, 0.3333, 0.3657], ["H", 0.6667, 0.6667, 0.3657], ["H", 0.8333, 0.0, 0.3657], ["H", 0.6667, 0.1667, 0.3657], ["H", 0.8333, 0.5, 0.3657], ["H", 0.0, 0.8333, 0.3657], ["H", 0.0, 0.3333, 0.3657], ["Si", 0.0025, 0.5033, 0.0002], ["Si", 0.1715, 0.8341, 0.9996], ["Si", 0.0021, 0.0038, 0.001], ["Si", 0.1701, 0.3389, 0.0002], ["Si", 0.335, 0.6711, 0.9995], ["Si", 0.336, 0.1723, 0.0008], ["Si", 0.5026, 0.5054, 0.0013], ["Si", 0.6711, 0.8428, 0.0007], ["Si", 0.5043, 0.0072, 0.9997], ["Si", 0.6721, 0.3435, 0.9986], ["Si", 0.8352, 0.6725, 0.0014], ["Si", 0.8356, 0.1716, 0.0002], ["C", 0.168, 0.6677, 0.0151], ["C", 0.3363, 0.0044, 0.0141], ["C", 0.1691, 0.1715, 0.0146], ["C", 0.3351, 0.5047, 0.0149], ["C", 0.5019, 0.8389, 0.0142], ["C", 0.5038, 0.3379, 0.0149], ["C", 0.6691, 0.6733, 0.0149], ["C", 0.8371, 0.0067, 0.0156], ["C", 0.6698, 0.1738, 0.014], ["C", 0.8372, 0.5059, 0.0148], ["C", 0.0043, 0.8371, 0.0146], ["C", 0.0024, 0.3369, 0.0144], ["Si", 0.1666, 0.6666, 0.0589], ["Si", 0.3339, 0.0006, 0.0587], ["Si", 0.1671, 0.1676, 0.059], ["Si", 0.3333, 0.5008, 0.0589], ["Si", 0.5001, 0.8343, 0.0587], ["Si", 0.5009, 0.3338, 0.0589], ["Si", 0.667, 0.6679, 0.0591], ["Si", 0.8339, 0.0013, 0.0593], ["Si", 0.667, 0.168, 0.0585], ["Si", 0.834, 0.5008, 0.0589], ["Si", 0.0009, 0.8337, 0.0589], ["Si", 0.0004, 0.3339, 0.0589], ["C", 0.1667, 0.5, 0.0735], ["C", 0.3333, 0.8333, 0.0735], ["C", 0.1667, 1.0, 0.0735], ["C", 0.3333, 0.3333, 0.0735], ["C", 0.5, 0.6667, 0.0735], ["C", 0.5, 0.1667, 0.0735], ["C", 0.6667, 0.5, 0.0735], ["C", 0.8333, 0.8333, 0.0735], ["C", 0.6667, 1.0, 0.0735], ["C", 0.8333, 0.3333, 0.0735], ["C", 0.0, 0.6667, 0.0735], ["C", 0.0, 0.1667, 0.0735], ["Si", 0.1667, 0.5, 0.1178], ["Si", 0.3333, 0.8333, 0.1178], ["Si", 0.1667, 1.0, 0.1178], ["Si", 0.3333, 0.3333, 0.1178], ["Si", 0.5, 0.6667, 0.1178], ["Si", 0.5, 0.1667, 0.1178], ["Si", 0.6667, 0.5, 0.1178], ["Si", 0.8333, 0.8333, 0.1178], ["Si", 0.6667, 1.0, 0.1178], ["Si", 0.8333, 0.3333, 0.1178], ["Si", 0.0, 0.6667, 0.1178], ["Si", 0.0, 0.1667, 0.1178], ["C", 0.1667, 0.6667, 0.1326], ["C", 0.3333, 0.0, 0.1326], ["C", 0.1667, 0.1667, 0.1326], ["C", 0.3333, 0.5, 0.1326], ["C", 0.5, 0.8333, 0.1326], ["C", 0.5, 0.3333, 0.1326], ["C", 0.6667, 0.6667, 0.1326], ["C", 0.8333, 0.0, 0.1326], ["C", 0.6667, 0.1667, 0.1326], ["C", 0.8333, 0.5, 0.1326], ["C", 0.0, 0.8333, 0.1326], ["C", 0.0, 0.3333, 0.1326], ["Si", 0.1667, 0.6667, 0.1767], ["Si", 0.3333, 0.0, 0.1767], ["Si", 0.1667, 0.1667, 0.1767], ["Si", 0.3333, 0.5, 0.1767], ["Si", 0.5, 0.8333, 0.1767], ["Si", 0.5, 0.3333, 0.1767], ["Si", 0.6667, 0.6667, 0.1767], ["Si", 0.8333, 0.0, 0.1767], ["Si", 0.6667, 0.1667, 0.1767], ["Si", 0.8333, 0.5, 0.1767], ["Si", 0.0, 0.8333, 0.1767], ["Si", 0.0, 0.3333, 0.1767], ["C", 1.0, 0.5, 0.1913], ["C", 0.1667, 0.8333, 0.1913], ["C", 0.0, 0.0, 0.1913], ["C", 0.1667, 0.3333, 0.1913], ["C", 0.3333, 0.6667, 0.1913], ["C", 0.3333, 0.1667, 0.1913], ["C", 0.5, 0.5, 0.1913], ["C", 0.6667, 0.8333, 0.1913], ["C", 0.5, 1.0, 0.1913], ["C", 0.6667, 0.3333, 0.1913], ["C", 0.8333, 0.6667, 0.1913], ["C", 0.8333, 0.1667, 0.1913], ["Si", 1.0, 0.5, 0.2356], ["Si", 0.1667, 0.8333, 0.2356], ["Si", 0.0, 0.0, 0.2356], ["Si", 0.1667, 0.3333, 0.2356], ["Si", 0.3333, 0.6667, 0.2356], ["Si", 0.3333, 0.1667, 0.2356], ["Si", 0.5, 0.5, 0.2356], ["Si", 0.6667, 0.8333, 0.2356], ["Si", 0.5, 1.0, 0.2356], ["Si", 0.6667, 0.3333, 0.2356], ["Si", 0.8333, 0.6667, 0.2356], ["Si", 0.8333, 0.1667, 0.2356], ["C", 0.1667, 0.6667, 0.2504], ["C", 0.3333, 0.0, 0.2504], ["C", 0.1667, 0.1667, 0.2504], ["C", 0.3333, 0.5, 0.2504], ["C", 0.5, 0.8333, 0.2504], ["C", 0.5, 0.3333, 0.2504], ["C", 0.6667, 0.6667, 0.2504], ["C", 0.8333, 0.0, 0.2504], ["C", 0.6667, 0.1667, 0.2504], ["C", 0.8333, 0.5, 0.2504], ["C", 0.0, 0.8333, 0.2504], ["C", 0.0, 0.3333, 0.2504], ["H", 0.1667, 0.6667, 0.2754], ["H", 0.3333, 0.0, 0.2754], ["H", 0.1667, 0.1667, 0.2754], ["H", 0.3333, 0.5, 0.2754], ["H", 0.5, 0.8333, 0.2754], ["H", 0.5, 0.3333, 0.2754], ["H", 0.6667, 0.6667, 0.2754], ["H", 0.8333, 0.0, 0.2754], ["H", 0.6667, 0.1667, 0.2754], ["H", 0.8333, 0.5, 0.2754], ["H", 0.0, 0.8333, 0.2754], ["H", 0.0, 0.3333, 0.2754], ["Hf", 0.4616, 0.2726, 0.8133], ["O", 0.474, 0.9692, 0.6806], ["Hf", 0.2578, 0.7476, 0.9267], ["O", 0.893, 0.1324, 0.9072], ["O", 0.0017, 0.7317, 0.9139], ["Hf", 0.0035, 0.3278, 0.929], ["O", 0.7991, 0.8034, 0.7381], ["O", 0.3399, 0.1824, 0.962], ["O", 0.5886, 0.4111, 0.8462], ["Hf", 0.2061, 0.7203, 0.7709], ["O", 0.8252, 0.6713, 0.6792], ["O", 0.1731, 0.3012, 0.9035], ["O", 0.2499, 0.7861, 0.8699], ["O", 0.3454, 0.6542, 0.6796], ["O", 0.6585, 0.3372, 0.6793], ["O", 0.1858, 0.826, 0.9621], ["Hf", 0.0492, 0.1389, 0.8719], ["Hf", 0.2878, 0.9783, 0.7123], ["Hf", 0.9449, 0.2773, 0.8159], ["O", 0.6067, 0.2743, 0.7864], ["O", 0.4756, 0.8334, 0.9083], ["O", 0.6866, 0.7426, 0.8497], ["O", 0.7375, 0.5286, 0.893], ["Hf", 0.4515, 0.9563, 0.8702], ["Hf", 0.7393, 0.9269, 0.8175], ["O", 0.8846, 0.1001, 0.8444], ["O", 0.5981, 0.1134, 0.9026], ["O", 0.3883, 0.6319, 0.8531], ["Hf", 0.3621, 0.3743, 0.9318], ["O", 0.5864, 0.9129, 0.8495], ["O", 0.4382, 0.462, 0.7973], ["Hf", 0.1165, 0.9769, 0.7927], ["Ga", 0.326, 0.4848, 0.7031], ["O", 0.8497, 0.1829, 0.6805], ["Ga", 0.2453, 0.4883, 0.8775], ["O", 0.9914, 0.9938, 0.6803], ["Ga", 0.4292, 0.1076, 0.9358], ["O", 0.9704, 0.7274, 0.8471], ["O", 0.6587, 0.4795, 0.7411], ["Ga", 0.4244, 0.6219, 0.8127], ["O", 0.8369, 0.1771, 0.9613], ["Hf", 0.8919, 0.8487, 0.9311], ["O", 0.1572, 0.953, 0.7474], ["Hf", 0.6883, 0.002, 0.9282], ["Hf", 0.9818, 0.352, 0.7069], ["O", 0.0377, 0.9807, 0.9002], ["O", 0.5155, 0.021, 0.9605], ["O", 0.9954, 0.4927, 0.9609], ["Hf", 0.5054, 0.8262, 0.7086], ["O", 0.2132, 0.859, 0.8021], ["O", 0.1497, 0.0458, 0.8462], ["Hf", 0.6306, 0.308, 0.883], ["O", 0.9118, 0.9188, 0.8011], ["O", 0.9941, 0.9951, 0.9631], ["Ga", 0.5524, 0.7267, 0.8827], ["Hf", 0.1167, 0.8685, 0.8744], ["O", 0.4782, 0.4741, 0.6793], ["O", 0.1664, 0.8417, 0.6796], ["O", 0.0485, 0.2549, 0.7817], ["O", 0.308, 0.9636, 0.9091], ["O", 0.1133, 0.3492, 0.8487], ["O", 0.8445, 0.3642, 0.9061], ["Hf", 0.5163, 0.3321, 0.7097], ["O", 0.7485, 0.5997, 0.7959], ["O", 0.6877, 0.8691, 0.9631], ["O", 0.6684, 0.8337, 0.6794], ["O", 0.157, 0.3469, 0.6794], ["O", 0.1722, 0.342, 0.9612], ["O", 0.47, 0.2776, 0.9109], ["O", 0.2619, 0.5768, 0.7891], ["O", 0.4807, 0.1442, 0.8489], ["O", 0.3466, 0.3456, 0.7314], ["O", 0.8827, 0.423, 0.8123], ["O", 0.7254, 0.8434, 0.9072], ["O", 0.6886, 0.3688, 0.9607], ["Hf", 0.8147, 0.4759, 0.7728], ["O", 0.5829, 0.7607, 0.7914], ["Hf", 0.6502, 0.1376, 0.7569], ["O", 0.6435, 0.9726, 0.7372], ["O", 0.1515, 0.537, 0.9085], ["O", 0.3299, 0.6761, 0.9617], ["Ga", 0.8418, 0.8329, 0.6974], ["Hf", 0.8507, 0.526, 0.9316], ["O", 0.4764, 0.6404, 0.7316], ["O", 0.9964, 0.4997, 0.6793], ["O", 0.7436, 0.1057, 0.7964], ["Hf", 0.64, 0.6506, 0.7588], ["O", 0.3372, 0.8311, 0.7351], ["O", 0.343, 0.1582, 0.6813], ["O", 0.8316, 0.6753, 0.9623], ["O", 0.2679, 0.1899, 0.7908], ["O", 0.1686, 0.4497, 0.733], ["Hf", 0.2502, 0.3757, 0.7686], ["O", 0.4295, 0.5382, 0.9019], ["Hf", 0.7643, 0.6159, 0.8434], ["O", 0.485, 0.1463, 0.7323], ["O", 0.8266, 0.3157, 0.7427], ["O", 0.4953, 0.5015, 0.9635], ["O", 0.0075, 0.6164, 0.7577]]}, "structure_after_r2scan": {"lattice_angstrom": [[9.228, 5.328, 0.0], [-9.228, 5.328, 0.0], [0.0, 0.0, 42.746]], "sites_fractional": [["Si", 0.9974, 0.4985, 0.6406], ["Si", 0.163, 0.8305, 0.6409], ["Si", 0.998, 0.9966, 0.6417], ["Si", 0.1621, 0.3309, 0.6407], ["Si", 0.3315, 0.6603, 0.6406], ["Si", 0.3323, 0.1616, 0.6416], ["Si", 0.4956, 0.4929, 0.6404], ["Si", 0.665, 0.8305, 0.6401], ["Si", 0.4939, 0.9927, 0.6417], ["Si", 0.6649, 0.3308, 0.6411], ["Si", 0.8307, 0.6637, 0.6412], ["Si", 0.8333, 0.1651, 0.6419], ["C", 0.1659, 0.6644, 0.627], ["C", 0.3311, 0.9967, 0.6263], ["C", 0.1656, 0.1644, 0.6278], ["C", 0.3305, 0.4951, 0.6259], ["C", 0.4976, 0.8292, 0.6264], ["C", 0.4976, 0.3286, 0.6261], ["C", 0.6625, 0.6622, 0.6265], ["C", 0.832, 0.9983, 0.6267], ["C", 0.6636, 0.1618, 0.6279], ["C", 0.8312, 0.4977, 0.6265], ["C", 0.9976, 0.8306, 0.6261], ["C", 0.9973, 0.3314, 0.6259], ["Si", 0.1665, 0.6663, 0.5824], ["Si", 0.3331, 0.9997, 0.5823], ["Si", 0.1665, 0.1661, 0.5828], ["Si", 0.3328, 0.4991, 0.582], ["Si", 0.4996, 0.8327, 0.5822], ["Si", 0.4994, 0.3322, 0.5822], ["Si", 0.6658, 0.6657, 0.5823], ["Si", 0.8332, 0.9999, 0.5824], ["Si", 0.666, 0.1655, 0.5829], ["Si", 0.833, 0.4997, 0.5824], ["Si", 0.9995, 0.8329, 0.5823], ["Si", 0.9994, 0.3329, 0.5821], ["C", 0.1667, 0.5, 0.5676], ["C", 0.3333, 0.8333, 0.5676], ["C", 0.1667, 1.0, 0.5676], ["C", 0.3333, 0.3333, 0.5676], ["C", 0.5, 0.6667, 0.5676], ["C", 0.5, 0.1667, 0.5676], ["C", 0.6667, 0.5, 0.5676], ["C", 0.8333, 0.8333, 0.5676], ["C", 0.6667, 1.0, 0.5676], ["C", 0.8333, 0.3333, 0.5676], ["C", 0.0, 0.6667, 0.5676], ["C", 0.0, 0.1667, 0.5676], ["Si", 0.1667, 0.5, 0.5233], ["Si", 0.3333, 0.8333, 0.5233], ["Si", 0.1667, 1.0, 0.5233], ["Si", 0.3333, 0.3333, 0.5233], ["Si", 0.5, 0.6667, 0.5233], ["Si", 0.5, 0.1667, 0.5233], ["Si", 0.6667, 0.5, 0.5233], ["Si", 0.8333, 0.8333, 0.5233], ["Si", 0.6667, 1.0, 0.5233], ["Si", 0.8333, 0.3333, 0.5233], ["Si", 0.0, 0.6667, 0.5233], ["Si", 0.0, 0.1667, 0.5233], ["C", 0.1667, 0.6667, 0.5085], ["C", 0.3333, 0.0, 0.5085], ["C", 0.1667, 0.1667, 0.5085], ["C", 0.3333, 0.5, 0.5085], ["C", 0.5, 0.8333, 0.5085], ["C", 0.5, 0.3333, 0.5085], ["C", 0.6667, 0.6667, 0.5085], ["C", 0.8333, 0.0, 0.5085], ["C", 0.6667, 0.1667, 0.5085], ["C", 0.8333, 0.5, 0.5085], ["C", 0.0, 0.8333, 0.5085], ["C", 0.0, 0.3333, 0.5085], ["Si", 0.1667, 0.6667, 0.4644], ["Si", 0.3333, 0.0, 0.4644], ["Si", 0.1667, 0.1667, 0.4644], ["Si", 0.3333, 0.5, 0.4644], ["Si", 0.5, 0.8333, 0.4644], ["Si", 0.5, 0.3333, 0.4644], ["Si", 0.6667, 0.6667, 0.4644], ["Si", 0.8333, 0.0, 0.4644], ["Si", 0.6667, 0.1667, 0.4644], ["Si", 0.8333, 0.5, 0.4644], ["Si", 0.0, 0.8333, 0.4644], ["Si", 0.0, 0.3333, 0.4644], ["C", 1.0, 0.5, 0.4498], ["C", 0.1667, 0.8333, 0.4498], ["C", 0.0, 0.0, 0.4498], ["C", 0.1667, 0.3333, 0.4498], ["C", 0.3333, 0.6667, 0.4498], ["C", 0.3333, 0.1667, 0.4498], ["C", 0.5, 0.5, 0.4498], ["C", 0.6667, 0.8333, 0.4498], ["C", 0.5, 1.0, 0.4498], ["C", 0.6667, 0.3333, 0.4498], ["C", 0.8333, 0.6667, 0.4498], ["C", 0.8333, 0.1667, 0.4498], ["Si", 1.0, 0.5, 0.4055], ["Si", 0.1667, 0.8333, 0.4055], ["Si", 0.0, 0.0, 0.4055], ["Si", 0.1667, 0.3333, 0.4055], ["Si", 0.3333, 0.6667, 0.4055], ["Si", 0.3333, 0.1667, 0.4055], ["Si", 0.5, 0.5, 0.4055], ["Si", 0.6667, 0.8333, 0.4055], ["Si", 0.5, 1.0, 0.4055], ["Si", 0.6667, 0.3333, 0.4055], ["Si", 0.8333, 0.6667, 0.4055], ["Si", 0.8333, 0.1667, 0.4055], ["C", 0.1667, 0.6667, 0.3907], ["C", 0.3333, 0.0, 0.3907], ["C", 0.1667, 0.1667, 0.3907], ["C", 0.3333, 0.5, 0.3907], ["C", 0.5, 0.8333, 0.3907], ["C", 0.5, 0.3333, 0.3907], ["C", 0.6667, 0.6667, 0.3907], ["C", 0.8333, 0.0, 0.3907], ["C", 0.6667, 0.1667, 0.3907], ["C", 0.8333, 0.5, 0.3907], ["C", 0.0, 0.8333, 0.3907], ["C", 0.0, 0.3333, 0.3907], ["H", 0.1667, 0.6667, 0.3657], ["H", 0.3333, 0.0, 0.3657], ["H", 0.1667, 0.1667, 0.3657], ["H", 0.3333, 0.5, 0.3657], ["H", 0.5, 0.8333, 0.3657], ["H", 0.5, 0.3333, 0.3657], ["H", 0.6667, 0.6667, 0.3657], ["H", 0.8333, 0.0, 0.3657], ["H", 0.6667, 0.1667, 0.3657], ["H", 0.8333, 0.5, 0.3657], ["H", 0.0, 0.8333, 0.3657], ["H", 0.0, 0.3333, 0.3657], ["Si", 0.0017, 0.5014, 0.9999], ["Si", 0.1699, 0.832, 0.9996], ["Si", 0.0011, 0.0015, 0.0008], ["Si", 0.1689, 0.3367, 0.0001], ["Si", 0.3341, 0.669, 0.9995], ["Si", 0.3347, 0.1696, 0.0007], ["Si", 0.5007, 0.5028, 0.0008], ["Si", 0.6707, 0.8403, 0.0004], ["Si", 0.503, 0.0045, 0.9996], ["Si", 0.67, 0.3406, 0.9986], ["Si", 0.8338, 0.6698, 0.0013], ["Si", 0.8342, 0.1692, 0.0001], ["C", 0.1672, 0.666, 0.015], ["C", 0.3352, 0.0023, 0.014], ["C", 0.1682, 0.1694, 0.0144], ["C", 0.3342, 0.5029, 0.0148], ["C", 0.5015, 0.8368, 0.014], ["C", 0.5022, 0.3359, 0.0147], ["C", 0.6675, 0.6707, 0.0146], ["C", 0.8363, 0.0047, 0.0154], ["C", 0.6684, 0.1713, 0.0139], ["C", 0.8361, 0.5037, 0.0146], ["C", 0.0031, 0.835, 0.0145], ["C", 0.0013, 0.3351, 0.0142], ["Si", 0.1663, 0.6661, 0.0588], ["Si", 0.3338, 0.0003, 0.0586], ["Si", 0.1669, 0.1672, 0.0589], ["Si", 0.3331, 0.5004, 0.0588], ["Si", 0.5001, 0.8339, 0.0585], ["Si", 0.5006, 0.3335, 0.0588], ["Si", 0.6666, 0.6674, 0.0589], ["Si", 0.8338, 0.001, 0.0591], ["Si", 0.6667, 0.1675, 0.0585], ["Si", 0.8339, 0.5005, 0.0588], ["Si", 0.0007, 0.8333, 0.0588], ["Si", 0.0003, 0.3336, 0.0587], ["C", 0.1667, 0.5, 0.0735], ["C", 0.3333, 0.8333, 0.0735], ["C", 0.1667, 1.0, 0.0735], ["C", 0.3333, 0.3333, 0.0735], ["C", 0.5, 0.6667, 0.0735], ["C", 0.5, 0.1667, 0.0735], ["C", 0.6667, 0.5, 0.0735], ["C", 0.8333, 0.8333, 0.0735], ["C", 0.6667, 1.0, 0.0735], ["C", 0.8333, 0.3333, 0.0735], ["C", 0.0, 0.6667, 0.0735], ["C", 0.0, 0.1667, 0.0735], ["Si", 0.1667, 0.5, 0.1178], ["Si", 0.3333, 0.8333, 0.1178], ["Si", 0.1667, 1.0, 0.1178], ["Si", 0.3333, 0.3333, 0.1178], ["Si", 0.5, 0.6667, 0.1178], ["Si", 0.5, 0.1667, 0.1178], ["Si", 0.6667, 0.5, 0.1178], ["Si", 0.8333, 0.8333, 0.1178], ["Si", 0.6667, 1.0, 0.1178], ["Si", 0.8333, 0.3333, 0.1178], ["Si", 0.0, 0.6667, 0.1178], ["Si", 0.0, 0.1667, 0.1178], ["C", 0.1667, 0.6667, 0.1326], ["C", 0.3333, 0.0, 0.1326], ["C", 0.1667, 0.1667, 0.1326], ["C", 0.3333, 0.5, 0.1326], ["C", 0.5, 0.8333, 0.1326], ["C", 0.5, 0.3333, 0.1326], ["C", 0.6667, 0.6667, 0.1326], ["C", 0.8333, 0.0, 0.1326], ["C", 0.6667, 0.1667, 0.1326], ["C", 0.8333, 0.5, 0.1326], ["C", 0.0, 0.8333, 0.1326], ["C", 0.0, 0.3333, 0.1326], ["Si", 0.1667, 0.6667, 0.1767], ["Si", 0.3333, 0.0, 0.1767], ["Si", 0.1667, 0.1667, 0.1767], ["Si", 0.3333, 0.5, 0.1767], ["Si", 0.5, 0.8333, 0.1767], ["Si", 0.5, 0.3333, 0.1767], ["Si", 0.6667, 0.6667, 0.1767], ["Si", 0.8333, 0.0, 0.1767], ["Si", 0.6667, 0.1667, 0.1767], ["Si", 0.8333, 0.5, 0.1767], ["Si", 0.0, 0.8333, 0.1767], ["Si", 0.0, 0.3333, 0.1767], ["C", 1.0, 0.5, 0.1913], ["C", 0.1667, 0.8333, 0.1913], ["C", 0.0, 0.0, 0.1913], ["C", 0.1667, 0.3333, 0.1913], ["C", 0.3333, 0.6667, 0.1913], ["C", 0.3333, 0.1667, 0.1913], ["C", 0.5, 0.5, 0.1913], ["C", 0.6667, 0.8333, 0.1913], ["C", 0.5, 1.0, 0.1913], ["C", 0.6667, 0.3333, 0.1913], ["C", 0.8333, 0.6667, 0.1913], ["C", 0.8333, 0.1667, 0.1913], ["Si", 1.0, 0.5, 0.2356], ["Si", 0.1667, 0.8333, 0.2356], ["Si", 0.0, 0.0, 0.2356], ["Si", 0.1667, 0.3333, 0.2356], ["Si", 0.3333, 0.6667, 0.2356], ["Si", 0.3333, 0.1667, 0.2356], ["Si", 0.5, 0.5, 0.2356], ["Si", 0.6667, 0.8333, 0.2356], ["Si", 0.5, 1.0, 0.2356], ["Si", 0.6667, 0.3333, 0.2356], ["Si", 0.8333, 0.6667, 0.2356], ["Si", 0.8333, 0.1667, 0.2356], ["C", 0.1667, 0.6667, 0.2504], ["C", 0.3333, 0.0, 0.2504], ["C", 0.1667, 0.1667, 0.2504], ["C", 0.3333, 0.5, 0.2504], ["C", 0.5, 0.8333, 0.2504], ["C", 0.5, 0.3333, 0.2504], ["C", 0.6667, 0.6667, 0.2504], ["C", 0.8333, 0.0, 0.2504], ["C", 0.6667, 0.1667, 0.2504], ["C", 0.8333, 0.5, 0.2504], ["C", 0.0, 0.8333, 0.2504], ["C", 0.0, 0.3333, 0.2504], ["H", 0.1667, 0.6667, 0.2754], ["H", 0.3333, 0.0, 0.2754], ["H", 0.1667, 0.1667, 0.2754], ["H", 0.3333, 0.5, 0.2754], ["H", 0.5, 0.8333, 0.2754], ["H", 0.5, 0.3333, 0.2754], ["H", 0.6667, 0.6667, 0.2754], ["H", 0.8333, 0.0, 0.2754], ["H", 0.6667, 0.1667, 0.2754], ["H", 0.8333, 0.5, 0.2754], ["H", 0.0, 0.8333, 0.2754], ["H", 0.0, 0.3333, 0.2754], ["Hf", 0.4551, 0.2581, 0.8132], ["O", 0.4735, 0.9651, 0.68], ["Hf", 0.2518, 0.739, 0.9274], ["O", 0.8873, 0.1255, 0.9069], ["O", 0.9942, 0.7238, 0.9138], ["Hf", 0.9996, 0.3205, 0.9289], ["O", 0.7994, 0.8006, 0.7376], ["O", 0.3371, 0.1766, 0.9617], ["O", 0.5919, 0.3991, 0.8449], ["Hf", 0.1986, 0.6957, 0.7683], ["O", 0.8249, 0.6694, 0.6789], ["O", 0.1684, 0.2933, 0.9034], ["O", 0.2439, 0.783, 0.8677], ["O", 0.3443, 0.65, 0.6792], ["O", 0.6567, 0.3342, 0.6791], ["O", 0.1818, 0.8212, 0.9621], ["Hf", 0.0449, 0.1302, 0.8717], ["Hf", 0.2818, 0.9733, 0.7117], ["Hf", 0.941, 0.2662, 0.8152], ["O", 0.6011, 0.2635, 0.786], ["O", 0.4684, 0.8228, 0.908], ["O", 0.6749, 0.7281, 0.8492], ["O", 0.7318, 0.5184, 0.8927], ["Hf", 0.4455, 0.9462, 0.87], ["Hf", 0.7335, 0.9185, 0.8171], ["O", 0.8817, 0.0895, 0.8439], ["O", 0.5937, 0.1048, 0.9022], ["O", 0.3817, 0.626, 0.8531], ["Hf", 0.3568, 0.365, 0.9321], ["O", 0.5814, 0.9062, 0.8486], ["O", 0.4326, 0.4472, 0.7984], ["Hf", 0.1071, 0.9627, 0.7899], ["Ga", 0.3257, 0.4812, 0.7033], ["O", 0.8512, 0.1813, 0.6801], ["Ga", 0.2416, 0.4789, 0.8772], ["O", 0.9914, 0.9914, 0.6799], ["Ga", 0.4248, 0.1, 0.9355], ["O", 0.9644, 0.7195, 0.847], ["O", 0.6545, 0.4738, 0.7406], ["Ga", 0.423, 0.6101, 0.8133], ["O", 0.8343, 0.1724, 0.9611], ["Hf", 0.8848, 0.8434, 0.9318], ["O", 0.1438, 0.956, 0.7443], ["Hf", 0.6843, 0.9971, 0.9281], ["Hf", 0.9821, 0.3493, 0.7065], ["O", 0.0272, 0.971, 0.9], ["O", 0.5123, 0.015, 0.9602], ["O", 0.9943, 0.4901, 0.9604], ["Hf", 0.5015, 0.8215, 0.708], ["O", 0.1998, 0.84, 0.797], ["O", 0.1433, 0.0362, 0.8462], ["Hf", 0.6262, 0.2992, 0.8827], ["O", 0.9031, 0.9055, 0.8004], ["O", 0.9938, 0.9922, 0.9628], ["Ga", 0.546, 0.7164, 0.883], ["Hf", 0.1082, 0.8597, 0.8746], ["O", 0.4759, 0.4689, 0.6791], ["O", 0.165, 0.8385, 0.6788], ["O", 0.0434, 0.2454, 0.7805], ["O", 0.3037, 0.9534, 0.9093], ["O", 0.1119, 0.3389, 0.8479], ["O", 0.8411, 0.3564, 0.9065], ["Hf", 0.5134, 0.3258, 0.7092], ["O", 0.7484, 0.5934, 0.7953], ["O", 0.6894, 0.8639, 0.9625], ["O", 0.6676, 0.8323, 0.6793], ["O", 0.1567, 0.3448, 0.6793], ["O", 0.1699, 0.3377, 0.9611], ["O", 0.4629, 0.2672, 0.91], ["O", 0.2607, 0.5625, 0.7891], ["O", 0.4742, 0.132, 0.8484], ["O", 0.3418, 0.3385, 0.7309], ["O", 0.8818, 0.4132, 0.8104], ["O", 0.7202, 0.838, 0.9063], ["O", 0.6837, 0.3625, 0.9606], ["Hf", 0.8093, 0.466, 0.7719], ["O", 0.5773, 0.7499, 0.7911], ["Hf", 0.6464, 0.1301, 0.7564], ["O", 0.6358, 0.9619, 0.7378], ["O", 0.1487, 0.5304, 0.9078], ["O", 0.3281, 0.6711, 0.9616], ["Ga", 0.8419, 0.8312, 0.697], ["Hf", 0.8448, 0.5189, 0.9317], ["O", 0.4777, 0.6356, 0.7308], ["O", 0.9963, 0.4962, 0.6792], ["O", 0.7418, 0.0973, 0.7957], ["Hf", 0.6419, 0.6479, 0.7582], ["O", 0.3268, 0.8204, 0.7338], ["O", 0.3415, 0.154, 0.6807], ["O", 0.8292, 0.6701, 0.9624], ["O", 0.2627, 0.1756, 0.7901], ["O", 0.1696, 0.4507, 0.7333], ["Hf", 0.2474, 0.3641, 0.7688], ["O", 0.4258, 0.5253, 0.9009], ["Hf", 0.7587, 0.6069, 0.8429], ["O", 0.481, 0.139, 0.7316], ["O", 0.82, 0.3053, 0.7413], ["O", 0.4918, 0.4962, 0.9629], ["O", 0.0004, 0.6006, 0.7548]]}, "definitions": "The barrier for holes is the channel's valence edge less the insulator's, and that for electrons is the insulator's conduction edge less the channel's. By our own rule, the glass's valence edge passes over one filled level for every 20 anions, which in oxides usually puts it 0.2 to 0.7 eV under the highest, and with nitrogen can put it further. Its conduction edge passes over up to as many empty levels that are spread over fewer than ten atoms.", "run_times": ["r²SCAN and HSE06 on the channel's crystal (8 atoms): 8 s on 16 vCPUs (Intel Xeon).", "melt, quench and vibrations of the glass with PET-MAD, 6 runs (116 atoms): 2,748 to 3,529 s each on 4 vCPUs (AMD EPYC).", "r²SCAN relaxation of the glass in the DFT code, 6 runs (116 atoms): 183 to 1,103 s each on 16 vCPUs (AMD EPYC).", "levels of the glass in the DFT code, once with HSE06 and twice with dielectric-dependent PBE0, 6 runs (116 atoms): 951 to 1,694 s each on 16 vCPUs (AMD EPYC).", "melt and quench of the insulator on the channel with PET-MAD, 10 runs (267 atoms): 1,238 to 2,472 s each on 16 vCPUs (AMD EPYC).", "r²SCAN relaxation of the stack in the DFT code, 10 runs (363 atoms): 192 to 507 s each on 16 vCPUs (AMD EPYC)."]}